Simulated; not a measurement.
{"formula": "PdBr4Cl", "space_group": "P-1", "property": "effective masses", "method": {"name": "r²SCAN+rVV10 without spin–orbit coupling or phonons, as the bare bands' conductivity masses, averaged over each edge's carriers at 300 K", "program": "The DFT code and BoltzTraP2 26.3.1"}, "notes": ["A carrier's mass is the harmonic mean over directions.", "The distance to the next band is the least at one k-point, among the states within 0.1 eV of the edge.", "The moments are held in their order, which a real crystal may have lost at 300 K. Another order, even of nearly the same energy, can halve or double a heavy mass.", "The remaining notes are on the crystal's structure and ground state.", "Without a U, the gap in r²SCAN+rVV10 of a compound with moments on an open d shell can be several times too narrow.", "r²SCAN+rVV10 can choose the wrong magnetic order, or give one to a crystal that really has none."], "caution": "Some of these results are doubtful; see the notes after them.", "structure": {"cell": {"a": 6.282, "b": 6.315, "c": 9.436, "alpha": 100.03, "beta": 101.39, "gamma": 97.18}, "sites": [["Pd", "2i", 0.2194, 0.461, 0.398], ["Br", "2i", 0.0029, 0.1825, 0.1857], ["Br", "2i", 0.067, 0.3037, 0.6114], ["Br", "2i", 0.2771, 0.5401, 0.1293], ["Br", "2i", 0.476, 0.7562, 0.583], ["Cl", "2i", 0.4936, 0.838, 0.1134]], "relaxed_in": "r²SCAN+rVV10", "starting_structure": "a calculated one from the Alexandria database"}, "values": {"electron_mass_mₑ": 7.4, "electron_masses_by_direction_mₑ": {"at 19° from [11−1]": 4.0, "at 15° from [011]": 9.4, "at 18° from [1−10]": 22}, "electron_density_of_states_mass_mₑ": 7.5, "effective_density_of_conduction_states_at_300_K_per_cm3": 5.1e+20, "distance_to_the_next_conduction_band_of_its_spin_eV": 0.0, "hole_mass_mₑ": 9.9, "hole_masses_by_direction_mₑ": {"at 18° from [110]": 5.7, "at 9° from [1−10]": 14, "at 19° from the normal to the ab plane": 19}, "hole_density_of_states_mass_mₑ": 8.7, "effective_density_of_valence_states_at_300_K_per_cm3": 6.4e+20, "distance_to_the_next_valence_band_of_its_spin_eV": 0.0}, "ground_state": {"method": "r²SCAN+rVV10", "program": "dft", "energy_above_hull_meV_per_atom": 90, "magnetic_order": "antiferromagnetic", "kind_of_order_is_decided_in_this_method": false}, "notes_on_the_results": {"notes": ["The gap of these bands, 0.61 eV, is well under HSE06's, 1.45, so their edges may be other states than the real ones, or have other shapes.", "The magnetic cell is twice as large as the crystal's primitive cell. That folds the bands, so the next band can be the same one, brought from another wavevector.", "The remaining notes are on the crystal's structure and ground state.", "The crystal's relaxation began in space group C2/c with 12 atoms in the primitive cell, and didn't keep that symmetry.", "The magnetic order is undecided, since the lowest states are too close to rank with confidence.", "The pattern of the opposed spins is in doubt, since the order that was lowest in rougher runs seems to lack a change of structure by which the ground state gained. The gap depends on the order: in r²SCAN+rVV10 and on the same k-points, another state, with a net moment of 1.0 μB per formula unit, has a gap that is 0.09 eV narrower."], "on_the_method": {"known_error": "We have no test on magnets or on bands as narrow as its electrons' and holes', whose masses depend strongly on the functional, and whose real carriers often hop as small polarons."}}, "run_times": {"this_property": ["r²SCAN+rVV10 single point with band energies, 6 runs (24 atoms, 144 k-points, spin-polarised): from 82 s (bands at 2 k-points) to 4.6 min (bands at 121 k-points) on 16 vCPUs (Intel Xeon), summing to 18 min.", "BoltzTraP2, band interpolation and Boltzmann transport (24 atoms, 14 bands, 410 irreducible k-points): 6 s on 4 vCPUs (AMD EPYC).", "Together these used 4.7 vCPU-hours."]}}